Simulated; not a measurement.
{"formula": "C11H17Br2N3Zn", "space_group": "P-1", "property": "orbital make-up of the electronic states", "method": {"name": "r²SCAN+rVV10, with Löwdin's projections of the states", "program": "our DFT code", "known_error": "In our tests on 61 crystals, our DFT code and VASP agreed within 0.05 eV on a centre and 1 point on a share nine times in ten, but another choice of orbitals often changes a share by 10 to 60% of itself, and typically moves a centre by 0.1 eV, or by 0.3 for an early metal's d and 0.7 for a metal's p."}, "notes": ["Our DFT code projects the states on free atoms' orbitals, made orthogonal by Löwdin's method, and our own script averages over energy, so counts and shares are approximate.", "A shell's centre is the mean energy of the middle 80% of its filled states, over all its element's atoms, and its marks are the means around their 10% and 90% points. Its count includes its share of the bonds, so a formally empty shell has one too.", "What a shell has below the lowest energy that is counted, as in the 2s bands of N, O and F, is left out, so its count can be short.", "In our tests against measurement (in arXiv:1505.05245 and arXiv:2007.11150), r²SCAN put the d states of Zn and Cd 1.6 to 3.2 eV too high.", "Energies are from the valence-band top, and states are counted down to −12 eV, or −17 for Zn 3d. A shell may have gaps between its marks, so its centre is a mean and needn't be a level. Weight in a distant band can pull a mark far out, and the centre too.", "The shares of the highest filled and the lowest empty state are means over any states that are degenerate with them. Those within 0.3 eV can differ, since a flatter band nearby can outweigh that state.", "The rest of the states lies in shells that aren't named, such as most elements' outer s, or in no orbital, as between the atoms. Most metals' empty p shells aren't projected on, so their neighbours' counts and shares take in part of that weight.", "These states are calculated without spin–orbit coupling, which would split Br 4p.", "The remaining notes are on the crystal's structure and ground state.", "In a crystal of molecules, the gap in r²SCAN+rVV10 was typically 35 to 45% narrower than by G₀W₀ in our tests."], "structure": {"cell": {"a": 7.49, "b": 8.925, "c": 11.738, "alpha": 98.19, "beta": 103.92, "gamma": 112.09}, "sites": [["N", "2i", 0.0638, 0.2141, 0.2663], ["N", "2i", 0.0711, 0.9341, 0.3135], ["N", "2i", 0.354, 0.2714, 0.1163], ["H", "2i", 0.0547, 0.6077, 0.7375], ["H", "2i", 0.027, 0.4053, 0.5779], ["H", "2i", 0.0097, 0.3318, 0.0625], ["H", "2i", 0.0686, 0.142, 0.9774], ["H", "2i", 0.1345, 0.5439, 0.1424], ["H", "2i", 0.1944, 0.8367, 0.6809], ["H", "2i", 0.2159, 0.7803, 0.3332], ["H", "2i", 0.2093, 0.4689, 0.3378], ["H", "2i", 0.254, 0.0651, 0.9685], ["H", "2i", 0.2743, 0.254, 0.9274], ["H", "2i", 0.3178, 0.3454, 0.5546], ["H", "2i", 0.3491, 0.0957, 0.6157], ["H", "2i", 0.3396, 0.616, 0.7781], ["H", "2i", 0.3884, 0.5022, 0.0794], ["H", "2i", 0.3826, 0.6118, 0.9336], ["H", "2i", 0.4123, 0.8017, 0.8927], ["H", "2i", 0.4496, 0.5045, 0.2344], ["Zn", "2i", 0.2801, 0.119, 0.2468], ["C", "2i", 0.0486, 0.3011, 0.6058], ["C", "2i", 0.0793, 0.8756, 0.6982], ["C", "2i", 0.0828, 0.0311, 0.6715], ["C", "2i", 0.0882, 0.8021, 0.3458], ["C", "2i", 0.0829, 0.3798, 0.2575], ["C", "2i", 0.1312, 0.4206, 0.1442], ["C", "2i", 0.2095, 0.2672, 0.5923], ["C", "2i", 0.2275, 0.1289, 0.6257], ["C", "2i", 0.2294, 0.1772, 0.9898], ["C", "2i", 0.3388, 0.4326, 0.1447], ["C", "2i", 0.4314, 0.6871, 0.8713], ["Br", "2i", 0.3534, 0.8959, 0.1439], ["Br", "2i", 0.4313, 0.7145, 0.5709]], "relaxed_in": "r²SCAN+rVV10", "starting_structure": "a measured one from the Crystallography Open Database"}, "values": {"filled_shells": {"N 2p": {"electrons_per_atom": 3.5, "centre_eV": -4.39, "lower_mark_eV": -8.9, "upper_mark_eV": -0.9}, "H 1s": {"electrons_per_atom": 0.7, "centre_eV": -5.29, "lower_mark_eV": -9.8, "upper_mark_eV": -2.5}, "Zn 3d": {"electrons_per_atom": 10.0, "centre_eV": -4.89, "lower_mark_eV": -5.4, "upper_mark_eV": -3.9}, "C 2p": {"electrons_per_atom": 2.9, "centre_eV": -5.1, "lower_mark_eV": -9.2, "upper_mark_eV": -2.1}, "Br 4p": {"electrons_per_atom": 5.7, "centre_eV": -0.73, "lower_mark_eV": -2.5, "upper_mark_eV": -0.3}}, "shares_within_0.3_eV_of_the_valence_band_top_percent": {"Br 4p": 56, "N 2p": 22, "C 2p": 7, "H 1s": 6, "Zn 3d": 5, "the rest": 4}, "shares_within_0.3_eV_of_the_conduction_band_bottom_percent": {"C 2p": 57, "N 2p": 35, "H 1s": 2, "Br 4p": 1, "the rest": 4}, "shares_of_the_highest_filled_state_percent": {"N 2p": 36, "Br 4p": 32, "H 1s": 10, "C 2p": 9, "Zn 3d": 7, "the rest": 7}, "shares_of_the_lowest_empty_state_percent": {"C 2p": 58, "N 2p": 34, "H 1s": 2, "Br 4p": 1, "the rest": 5}}, "ground_state": {"method": "r²SCAN+rVV10", "program": "our DFT code", "energy_above_hull_meV_per_atom": 161, "magnetic_order": "none"}, "notes_on_the_results": {"notes": ["The remaining notes are on the crystal's structure and ground state.", "Its volume ends 6% smaller than in the measured structure from which it began. The calculation leaves out thermal and zero-point expansion."]}, "run_times": {"this_property": ["Our DFT code, r²SCAN+rVV10 single point with density of states (68 atoms, 48 k-points, 315-point k-mesh for the density of states): 2.4 min on 16 vCPUs (AMD EPYC)."]}}